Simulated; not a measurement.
{"formula": "BaSr5As4", "space_group": "C2/m", "property": "electric field gradients and quadrupole couplings", "method": {"name": "r²SCAN+rVV10", "program": "dft", "known_error": "In our tests on 74 crystals, 83 quadrupole couplings of various elements lay typically 10% from the measured ones, and within 25% four times in five, though small ones can be far off."}, "notes": ["The gradients are for atoms at rest. Vzz is the tensor's principal value of largest size. A coupling is the size of eQVzz/h, for the isotope's tabulated quadrupole moment Q (Stone, IAEA, INDC(NDS)-0833, 2021). A site's number counts its element's sites in the structure's order."], "caution": "Some of these results are doubtful; see the notes after them.", "structure": {"cell": {"a": 16.491, "b": 5.185, "c": 7.784, "beta": 90.04}, "sites": [["Ba", "2a", 0, 0, 0], ["Sr", "2c", 0, 0, 0.5], ["Sr", "4i", 0.3397, 0, -0.0129], ["Sr", "4i", 0.3404, 0, 0.5194], ["As", "4i", 0.1896, 0, 0.2497], ["As", "4i", 0.4771, 0, 0.256]], "relaxed_in": "r²SCAN+rVV10", "starting_structure": "a calculated one from the Alexandria database"}, "values": {"sites": {"Ba": {"Vzz_1e21_V_per_m2": 16.5, "asymmetry": 0.37, "isotope": "137Ba", "quadrupole_coupling_size_MHz": 94.4, "highest_NQR_line_MHz": 48.3}, "Sr1": {"Vzz_1e21_V_per_m2": 9.62, "asymmetry": 0.59, "isotope": "87Sr", "quadrupole_coupling_size_MHz": 70.9, "highest_NQR_line_MHz": 11.5}, "Sr2": {"Vzz_1e21_V_per_m2": 3.37, "asymmetry": 0.73, "isotope": "87Sr", "quadrupole_coupling_size_MHz": 24.8, "highest_NQR_line_MHz": 3.95}, "Sr3": {"Vzz_1e21_V_per_m2": 2.7, "asymmetry": 0.81, "isotope": "87Sr", "quadrupole_coupling_size_MHz": 19.9, "highest_NQR_line_MHz": 3.14}, "As1": {"Vzz_1e21_V_per_m2": 3.2, "asymmetry": 0.9, "Vzz_axis": "at 54° to its shortest bond (to Sr)", "isotope": "75As", "quadrupole_coupling_size_MHz": 24.1, "highest_NQR_line_MHz": 13.6}, "As2": {"Vzz_1e21_V_per_m2": -8.19, "asymmetry": 0.19, "Vzz_axis": "along c", "isotope": "75As", "quadrupole_coupling_size_MHz": 61.6, "highest_NQR_line_MHz": 31.0}}}, "ground_state": {"method": "r²SCAN+rVV10", "program": "dft", "energy_above_hull_meV_per_atom": 74, "magnetic_order": "none"}, "notes_on_the_results": {"notes": ["By Löwdin's projections, As1's p orbital along the axis of Vzz holds 1.35 electrons, and the two across it 1.38 each on average; As2's p orbital along the axis of Vzz holds 1.38 electrons, and the two across it 1.33 each on average. These counts move charge from anions to cations, so they compare only between sites with like neighbours, and to about 0.03 electron. In our tests an imbalance of under 0.2 electron followed the gradient poorly.", "Where the asymmetry is near 1, Vzz's sign and axis say little.", "The remaining notes are on the crystal's structure and ground state.", "In r²SCAN+rVV10, a gap as narrow as this crystal's is often half the real one, or less."]}, "run_times": {"this_property": ["r²SCAN+rVV10 single point with electric field gradients (10 atoms, 128 k-points): 10 s on 16 vCPUs (AMD EPYC).", "r²SCAN+rVV10 single point (10 atoms, 128 k-points): 13 s on 16 vCPUs (AMD EPYC).", "Together these used 6.1 vCPU-minutes."]}}